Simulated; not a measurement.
{"title": "an adsorbed CoI taking I from the terrace, and leaving as CoI₂, on Co(0001) with 4 I on the cell's terrace", "sort": "a metal adatom's uptake of a ligand, and its desorption", "process": "chemical etching, by neutral molecules or atoms in a vacuum, with no ions, light or solvent", "equation": "*CoI + *I → CoI₂(g)", "notation": "A star marks an atom or group that is bound to the metal, and (g) one molecule in the gas. The adatom is written with every ligand that touches it, whether or not that also touches the terrace.", "surface": "Co(0001), with one Co adatom as *CoI, and 4 further I on the terrace in each cell (4.8 per nm²). A learned potential relaxed 264 arrangements, and DFT 2 of the lowest that have just those ligands on the adatom, a further I near it and a whole terrace. The lowest that kept those ligands and the terrace in DFT is used, and another form may be lower.", "series": [{"series": "A metal's adatom takes a ligand from the terrace and desorbs (the element that it takes: I; the atoms of that element that it already has: 1; its other ligands, which are O atoms: 0; the atoms of that element on the cell's terrace: 4)", "what_changes": "the metal and its face", "here": "Co on Co(0001)"}, {"series": "A metal's adatom takes a ligand from the terrace and desorbs (the metal and its face: Co on Co(0001); the atoms of that element that it already has: 1; its other ligands, which are O atoms: 0; the atoms of that element on the cell's terrace: 4)", "what_changes": "the element that it takes", "here": "I"}, {"series": "A metal's adatom takes a ligand from the terrace and desorbs (the metal and its face: Co on Co(0001); the element that it takes: I; the atoms of that element that it already has: 1; its other ligands, which are O atoms: 0)", "what_changes": "the atoms of that element on the cell's terrace", "here": 4}], "method": {"slab": "The slab was cut from the bulk crystal, with 4 atomic layers. The lowest 2 are held at the bulk's places. For this record DFT relaxed all but the 32 held atoms of the slab's 70 (Co₆₅I₅), in a periodic cell of 9.85 by 9.85 Å at 120° (0.84 nm²) that is 22.5 Å high.", "dft": "Plane-wave PAW DFT, with a cutoff of 510 eV (around which the plane waves fade out), a 3×3 mesh of k-points shifted from Γ by 0.5 and 0.5 of a step, Gaussian smearing of 0.2 eV and a dipole correction. Each gas is one molecule in a box, at the same cutoff. Structures were converged on r²SCAN+rVV10's own forces, to 0.03 eV/Å unless a doubt says otherwise, by our optimiser, in which a learned potential only chooses the next point. Each energy is then a single point with a search for lower electronic states, magnetic ones included. That search keeps the metal's magnetic order.", "search": "Paths were searched with the potential PET-OMat (PET-OMat-S 1.0, learned from PBE with spin), with D3(BJ) added. From 8 choices of reacting atoms it relaxed 426 poses with the bonds half made, tried to climb from 16 of them to saddles, and drove the bonds from 40 other starts, and found 40 paths, repeats included. The choices were of these sorts: with I pulled along the terrace; with I pulled off the terrace. 6 of the lowest paths were then tried in DFT. The record gives the lowest, preferring those without side reactions. Each saddle has a negative curvature in DFT, and was followed down on both sides. A lower path, or another reaction altogether, may exist. Beside those counts, a second search from 53 new starts, with another learned potential, offered DFT two further paths.", "zero_point_terms": "They are harmonic, from the vibrations of 9 atoms at and around the reacting bonds, with all the others held.", "warnings": "The optimiser's points go through the program's interface for dynamics, which can warn of a trajectory's energy whenever the search jumps to an unrelated structure. A real change of electronic state at a given structure shows against its single point, and is then listed as a doubt."}, "known_errors": ["This sort of step hasn't been checked against measurements. In a related check of 14 measured bonds of H, O, Cl and I atoms to metals, r²SCAN+rVV10 overbound by a mean 12% (28% in the four with a halogen), where RPBE erred by 5%.", "In 25 such steps whose site and path were searched again, from other seeds and harder, the barrier moved by a mean 0.09 eV (16%). It fell by 0.1 to 0.2 eV in four, and rose by 0.1 to 0.5 eV in six. ", "Energies are electronic ones, extrapolated to no smearing, with no zero-point, thermal or entropy terms and no spin–orbit coupling. They hold for this slab and coverage, and the slab's size wasn't varied for this case.", "The adatom stands for one that a step edge, an ion or earlier etching has supplied, and the cost of making it isn't included. Real metals often etch through a thicker reacted layer, or as dimers and trimers, which weren't calculated."], "doubts": ["The leaving molecule has an open shell, for which semilocal DFT without spin–orbit coupling is less sure. That bears only on the energies to the gas.", "Some of these results are doubtful; see the notes after them."], "reacting_bonds": {"mechanism_searched": "The adatom binds one more I, which may also stay bound to the terrace. The path ends at the adsorbed CoI₂, if that has a minimum, and the desorption is then given only as an energy.", "bonds_to_form": ["Co65–I69"], "bonds_free_to_break_or_stay": ["Co63–I69", "Co62–I69"]}, "outcome": "One saddle was found on the path. The step's largest rise is from the path's start to the products apart. Another ligand's bond also changes on the way, so the path isn't that of this uptake alone. At the path's end the new ligand is on 3 terrace atoms.", "values": [{"quantity": "barrier, with further reactions", "definition": "The energy of the saddle less that of the path's start. It isn't that of the equation as written, since other bonds have changed too (in the path's start, Co65–I67 formed).", "eV": {"r²SCAN+rVV10": 0.16, "rev-vdW-DF2": 0.03, "RPBE": 0.06}, "agreement": "The slab's 2 methods with dispersion span 0.13 eV, or 81% of r²SCAN+rVV10's value.", "zero_point_term_to_add_eV": {"r²SCAN+rVV10": -0.01}}, {"quantity": "reverse barrier, on a path with further reactions", "definition": "The energy of the saddle less that of the path's end.", "eV": {"r²SCAN+rVV10": 0.04, "rev-vdW-DF2": 0.02, "RPBE": 0.01}, "agreement": "The slab's 2 methods with dispersion span 0.02 eV.", "zero_point_term_to_add_eV": {"r²SCAN+rVV10": 0.0}}, {"quantity": "largest rise, with further reactions", "definition": "Each method's own largest rise from one state to a later one, between the reactants and the products, among the states that it calculated. In r²SCAN+rVV10 it's from the path's start to the products apart. It isn't that of the equation as written, since other bonds have changed too (in the path's start, Co65–I67 formed).", "eV": {"r²SCAN+rVV10": 3.09, "rev-vdW-DF2": 3.24, "RPBE": 1.55}, "agreement": "The slab's 2 methods with dispersion span 0.15 eV, or 5% of r²SCAN+rVV10's value.", "zero_point_term_to_add_eV": {"r²SCAN+rVV10": -0.02}}, {"quantity": "reaction energy", "definition": "The energy of the products apart less that of the surface before the step. It's negative where the step releases energy. The surface after is the lowest of 3 relaxed forms.", "eV": {"r²SCAN+rVV10": 2.71, "rev-vdW-DF2": 2.89, "RPBE": 1.17}, "agreement": "The slab's 2 methods with dispersion agree on the sign, and span 0.18 eV, or 7% of r²SCAN+rVV10's value. RPBE, without dispersion, has the same sign as r²SCAN+rVV10.", "zero_point_term_to_add_eV": {"r²SCAN+rVV10": -0.02}}, {"quantity": "reaction energy before anything leaves", "definition": "The energy of the path's end less that of the surface before the step. The path's end may not be the adsorbed product's lowest form.", "eV": {"r²SCAN+rVV10": -0.27, "rev-vdW-DF2": -0.34, "RPBE": -0.33}, "zero_point_term_to_add_eV": {"r²SCAN+rVV10": 0.0}}, {"quantity": "desorption energy of what leaves", "definition": "The energy of the products apart less that of the path's end. It includes the surface's relaxation afterwards, and no barrier to it was searched for. The path's end may not be the adsorbed product's lowest form.", "eV": {"r²SCAN+rVV10": 2.98, "rev-vdW-DF2": 3.23, "RPBE": 1.5}, "agreement": "The slab's 2 methods with dispersion agree on the sign, and span 0.25 eV, or 8% of r²SCAN+rVV10's value. RPBE, without dispersion, has the same sign as r²SCAN+rVV10.", "zero_point_term_to_add_eV": {"r²SCAN+rVV10": -0.01}}, {"quantity": "reaction energy to the lowest adsorbed product found", "definition": "The energy of the lowest adsorbed product of a separate search, to which no path was calculated, less that of the surface before the step. In it the adatom is on 3 terrace atoms, and has I at 2.48 Å (clear of the terrace) and I at 2.78 Å (on 3 terrace atoms).", "eV": {"r²SCAN+rVV10": -0.53, "rev-vdW-DF2": -0.38, "RPBE": -0.41}}, {"quantity": "desorption energy from the lowest adsorbed product found", "definition": "The energy of the products apart less that of this adsorbed product. No barrier to it was searched for.", "eV": {"r²SCAN+rVV10": 3.23, "rev-vdW-DF2": 3.28, "RPBE": 1.59}, "agreement": "The slab's 2 methods with dispersion agree on the sign, and span 0.05 eV, or 2% of r²SCAN+rVV10's value. RPBE, without dispersion, has the same sign as r²SCAN+rVV10."}], "notes": ["In the surface after the step the other adsorbed I atoms are in the lowest arrangement that was relaxed for this record, so the energies to the gas include their rearranging."], "states": {"about": "All of these are r²SCAN+rVV10's, unless a key names another method. An atom's number is its place in the cell, and a bonded neighbour is any atom within about 1.3 times the sum of the covalent radii, which at a saddle can be a mere contact. Energies count from the surface before the step, with any arriving gas far away. An imaginary wavenumber is from DFT's curvature along a direction that the optimiser's model gave, so its size is a lower limit. Atoms' moments are Hirshfeld's. Where a molecule has no bound empty level, its LUMO is a state of its box. A d band's centre is taken from 10 eV below the Fermi level to 5 eV above. The dipole is the whole cell's, and is positive where its positive end is on top.", "in_order": [{"state": "the surface before the step", "is": "a minimum", "energy_eV": 0.0, "lengths_Å": {"Co65–I69": 4.45, "Co63–I69": 2.69, "Co62–I69": 2.64}, "bonded_neighbours_Å": {"Co62": "9 Co at 2.40 to 2.52, I69 2.64", "Co63": "9 Co at 2.42 to 2.56, I69 2.69, I68 2.80", "Co65": "Co55 2.26, Co59 2.31, Co60 2.31, I66 2.45", "I69": "Co58 2.60, Co62 2.64, Co63 2.69"}, "bader_charges_e": {"Co62": 0.1, "Co63": 0.14, "Co65": 0.34, "I69": -0.29}, "moments_muB": {"cell": 118.15, "Co62": 1.82, "Co63": 1.84, "Co65": 2.17, "I69": 0.13}, "work_function_eV": 5.16, "d_band_centres_from_the_fermi_level_eV": {"Co62": -1.93, "Co63": -1.91, "Co65": -1.95}, "cell's_moment_by_method_muB": {"r²SCAN+rVV10": 118.2, "rev-vdW-DF2": 108.6, "RPBE": 109.7}, "dipole_e_Å": -0.01}, {"state": "the path's start", "is": "a minimum", "energy_eV": -0.39, "lengths_Å": {"Co65–I69": 4.1, "Co63–I69": 2.66, "Co62–I69": 3.56}, "bonded_neighbours_Å": {"Co62": "9 Co at 2.39 to 2.49, I70 2.61", "Co63": "9 Co at 2.39 to 2.50, I69 2.66", "Co65": "Co55 2.26, Co60 2.38, Co56 2.42, I66 2.46, I67 2.77", "I69": "Co58 2.58, Co59 2.62, Co63 2.66"}, "bader_charges_e": {"Co62": 0.09, "Co63": 0.09, "Co65": 0.39, "I69": -0.28}, "moments_muB": {"cell": 117.9, "Co62": 1.79, "Co63": 1.81, "Co65": 2.18, "I69": 0.1}, "work_function_eV": 5.13, "dipole_e_Å": 0.01, "other_bonds_since_the_reactants": "Co56–Co65, Co59–I69, Co62–I70 and Co65–I67 formed, and Co49–I70, Co59–Co65 and Co63–I68 parted"}, {"state": "the saddle", "is": "a saddle", "energy_eV": -0.23, "lengths_Å": {"Co65–I69": 3.25, "Co63–I69": 2.69, "Co62–I69": 3.59}, "angles_deg": {"Co63–I69–Co65": 97, "Co62–I69–Co65": 132}, "imaginary_wavenumber_per_cm": 65, "bonded_neighbours_Å": {"Co62": "9 Co at 2.40 to 2.48, I70 2.61", "Co63": "9 Co at 2.40 to 2.51, I69 2.69", "Co65": "Co55 2.23, Co60 2.33, Co59 2.41, I66 2.47", "I69": "Co58 2.61, Co59 2.64, Co63 2.69"}, "bader_charges_e": {"Co62": 0.08, "Co63": 0.08, "Co65": 0.38, "I69": -0.28}, "moments_muB": {"cell": 117.79, "Co62": 1.78, "Co63": 1.81, "Co65": 2.22, "I69": 0.11}, "work_function_eV": 5.23, "dipole_e_Å": -0.04, "other_bonds_since_the_reactants": "Co59–I69 and Co62–I70 formed, and Co49–I70 and Co63–I68 parted"}, {"state": "the path's end", "is": "a minimum", "energy_eV": -0.27, "lengths_Å": {"Co65–I69": 2.84, "Co63–I69": 2.73, "Co62–I69": 3.64}, "bonded_neighbours_Å": {"Co62": "9 Co at 2.40 to 2.48, I70 2.60", "Co63": "9 Co at 2.40 to 2.51, I69 2.73", "Co65": "Co55 2.30, Co59 2.30, Co60 2.41, I66 2.47, I69 2.84", "I69": "Co58 2.63, Co59 2.68, Co63 2.73, Co65 2.84"}, "bader_charges_e": {"Co62": 0.08, "Co63": 0.08, "Co65": 0.39, "I69": -0.28}, "moments_muB": {"cell": 117.68, "Co62": 1.78, "Co63": 1.81, "Co65": 2.2, "I69": 0.12}, "work_function_eV": 5.17, "dipole_e_Å": -0.01, "other_bonds_since_the_reactants": "Co59–I69 and Co62–I70 formed, and Co49–I70 and Co63–I68 parted"}, {"state": "the surface after the step", "is": "a minimum", "bonded_neighbours_Å": {"Co62": "9 Co at 2.41 to 2.52, I67 2.64", "Co63": "9 Co at 2.41 to 2.52, I68 2.64"}, "bader_charges_e": {"Co62": 0.05, "Co63": 0.05}, "moments_muB": {"cell": 115.12, "Co62": 1.76, "Co63": 1.76}, "work_function_eV": 4.57, "cell's_moment_by_method_muB": {"r²SCAN+rVV10": 115.1, "rev-vdW-DF2": 106.1, "RPBE": 107.2}, "dipole_e_Å": 0.27}, {"state": "the leaving gas", "is": "a molecule of CoI₂", "lengths_Å": {"Co65–I69": 2.39}, "bonded_neighbours_Å": {"Co65": "I69 2.39, I66 2.39", "I69": "Co65 2.39"}, "bader_charges_e": {"Co65": 0.75, "I69": -0.38}, "moments_muB": {"molecule": 3.0, "Co65": 2.52, "I66": 0.24, "I69": 0.24}, "homo_lumo_gap_eV": {"r²SCAN+rVV10": 1.88}}]}, "structures": {"about": "Positions in Å of the reacting groups and the atoms that hold them, with the vacuum along +z. The minima and saddles are r²SCAN+rVV10's. The slab is periodic in its plane, so two bonded atoms may be printed a cell apart.", "the path's start": "Co55 1.23 4.93 11.93; Co56 0.01 7.09 12.08; Co58 4.91 2.85 11.98; Co59 3.65 4.99 12.12; Co60 2.50 7.13 11.98; Co62 7.40 2.85 11.99; Co63 6.14 4.97 12.02; Co65 1.38 6.14 13.83; I66 1.53 5.07 16.05; I67 0.19 8.59 14.33; I69 4.94 4.12 14.23", "the saddle": "Co55 1.19 4.95 11.93; Co56 0.06 7.08 12.13; Co58 4.92 2.85 11.99; Co59 3.67 4.98 12.09; Co60 2.50 7.15 11.96; Co62 7.40 2.85 12.00; Co63 6.15 4.97 12.01; Co65 2.14 5.75 13.78; I66 1.46 5.36 16.13; I67 0.07 8.65 14.24; I69 4.93 4.15 14.26", "the path's end": "Co55 1.20 4.97 11.99; Co56 0.01 7.10 12.05; Co58 4.92 2.85 11.99; Co59 3.71 4.96 12.00; Co60 2.48 7.13 12.00; Co62 7.39 2.85 11.99; Co63 6.16 4.96 12.00; Co65 2.45 5.55 13.83; I66 1.42 5.32 16.06; I67 0.08 8.60 14.21; I69 4.88 4.15 14.28"}, "notes_on_the_results": {"doubts": ["Another form of this site took a further ligand with no barrier as DFT relaxed it, and ended 0.38 eV below the one that is used.", "By the path's start, Co65–I67 formed too. The equation doesn't show that, and the energies include it."]}, "run_times": ["search for an adatom's site with the learned potential PET-OMat and D3(BJ), 2 runs (70 atoms): 261 to 329 s each on 16 vCPUs (AMD EPYC).", "r²SCAN+rVV10 relaxation, with the learned potential PET-OMat choosing the steps, 9 runs (67 to 70 atoms): 460 to 939 s each on 16 vCPUs (AMD EPYC, Intel Xeon).", "r²SCAN+rVV10 single point, with a search for lower electronic states, 12 runs (67 to 70 atoms): 222 to 1,269 s each on 16 vCPUs (AMD EPYC, Intel Xeon).", "r²SCAN+rVV10 relaxations of a molecule in the DFT code, from several shapes and spins (3 atoms): 2,438 s on 8 vCPUs (AMD EPYC).", "starts for a second search with the learned potential PET-OMat and D3(BJ), 2 runs (70 atoms): 92 to 129 s each on 8 vCPUs (AMD EPYC, Intel Xeon).", "searches for saddles and their ends with a learned potential, and not DFT, 2 runs (70 atoms): 14 to 15 s each on one shared H100.", "single points on a second search's paths with the learned potential PET-OMat and D3(BJ), 2 runs (70 atoms): 19 to 26 s each on 4 vCPUs (Intel Xeon).", "search for the step's paths with the learned potential PET-OMat and D3(BJ), 2 runs (70 atoms): 210 to 601 s each on 16 vCPUs (AMD EPYC, Intel Xeon).", "r²SCAN+rVV10 search for saddles and their ends in the DFT code, with the learned potential PET-OMat choosing the steps (70 atoms): 3,620 s on 16 vCPUs (AMD EPYC).", "relaxations with the learned potential PET-OMat and D3(BJ) (67 atoms): 177 s on 8 vCPUs (AMD EPYC).", "r²SCAN+rVV10 relaxation of a molecule in the DFT code, with the learned potential PET-MAD choosing the steps, 2 runs (3 atoms): 76 to 152 s each on 8 vCPUs (Intel Xeon).", "r²SCAN+rVV10 single point of a molecule in the DFT code, with a search for lower electronic states, 2 runs (3 atoms): 70 to 72 s each on 8 vCPUs (Intel Xeon).", "rev-vdW-DF2 single point of a molecule in the DFT code, with a search for lower electronic states (3 atoms): 60 s on 8 vCPUs (Intel Xeon).", "RPBE single point of a molecule in the DFT code, with a search for lower electronic states (3 atoms): 33 s on 8 vCPUs (Intel Xeon).", "rev-vdW-DF2 single point, with a search for lower electronic states, 2 runs (70 atoms): 267 to 552 s each on 16 vCPUs (Intel Xeon).", "RPBE single point, with a search for lower electronic states, 2 runs (70 atoms): 126 to 291 s each on 16 vCPUs (AMD EPYC, Intel Xeon).", "rev-vdW-DF2 single points on 4 structures in the DFT code, with a search for lower electronic states (70 atoms): 1,153 s on 16 vCPUs (AMD EPYC).", "RPBE single points on 4 structures in the DFT code, with a search for lower electronic states (70 atoms): 889 s on 16 vCPUs (Intel Xeon).", "r²SCAN+rVV10 force constants by finite differences in the DFT code, 5 runs (67 to 70 atoms): 1,880 to 4,385 s each on 16 vCPUs (AMD EPYC, Intel Xeon).", "r²SCAN+rVV10 force constants by finite differences in the DFT code (3 atoms): 205 s on 8 vCPUs (Intel Xeon)."]}